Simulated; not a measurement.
{"fragment": "Ir(CH2CHCHCH)Cp", "formula": "IrC9H10", "abbreviations": {"Cp": "cyclopentadienyl, C5H5"}, "face": "Ir(100)", "about": "Part of a network of reactions for the thermal atomic layer deposition of Ir on itself. The slab was cut from the crystal at rev-vdW-DF2's lattice (a = 3.859 Å), and is 7.7 Å thick, with its lowest 60% of atoms held. In rev-vdW-DF2 its surface energy is 22% above that of the lowest face that was tried, (111). In rev-vdW-DF2's tests of this slab with Cl, CO and an adatom, a finer k-mesh than the energies' moved an energy of adsorption by up to 0.009 eV (0.5%), a wider cell (where the site was the same) by 0.02 eV (0.9%), and more held layers by 0.06 eV (3.3%), where the percentages are of those energies' mean size. This face is as it was cut. A real clean Ir(100) takes on a denser, nearly hexagonal top layer, which many adsorbates undo, and which wasn't calculated.", "method": "Plane-wave PAW DFT. rev-vdW-DF2 made the structures and vibrations, from starts that learned potentials proposed, and r²SCAN+rVV10, optB88-vdW and RPBE are single points on those structures. optB88-vdW is close kin to rev-vdW-DF2, so their agreement shows little, and RPBE has no dispersion, so it binds large fragments too weakly. A star marks what is adsorbed. Each fragment is alone in its cell on a clean face, where a film that grows is crowded and rough. Energies are electronic, with no zero-point energy unless they say so. The slab is Ir125, with its lowest 75 atoms held, in a cell of 1.86 nm² by 25 Å, with a dipole correction. Its k-mesh is 2×2 shifted for structures and 3×3 shifted for energies, which are extrapolated from a Gaussian smearing of 0.2 eV. Each energy had a search for lower electronic states. rev-vdW-DF2's also tested for a magnet, and the other methods have spin only where it found one. Free molecules and solids were relaxed in rev-vdW-DF2 too, in cells and meshes of their own, and each method has one cutoff for them and the slab. Atoms count as bonded within 1.22 times the sum of their covalent radii plus 0.1 Å, and hollows of different stacking aren't told apart. Wavenumbers are with the slab held still, so by the reduced mass the stretch of a bond to one of its atoms is too low, by up to about half where that atom is much the lighter.", "search": "The learned potential PET-MAD relaxed 112 starts, which were made by docking it at random sites. It then tried 96 changes to the lowest. Another learned potential relaxed 144 more starts. DFT relaxed 5 of the proposed structures. Its state came from none of those searches' starts, but from a second search or a saddle's descent.", "known_errors": ["Against 9 binding energies of H, O and small molecules on Ru, Rh and Ir, derived from measurements, the mean absolute error was 0.33 eV (29% of the mean size) in rev-vdW-DF2, 0.49 (43%) in r²SCAN+rVV10, 0.33 (29%) in optB88-vdW and 0.29 (25%) in RPBE. In rev-vdW-DF2, all of them were too strong. RPBE's error is mostly that of NH₃ and two alkanes, which it binds too weakly or not at all. In rev-vdW-DF2, 7 differences between them of over 0.2 eV (0.61 on average) were 25% off, and 100% had the right sign. So rev-vdW-DF2 missed our pass mark (0.2 eV and 25%, with differences under 50% off and 85% right in sign). Trends between faces are barely tested. No measured case had a halogen, a precursor or a large ligand, or was on Mo or a compound.", "In all 26 whole reactions that were checked against tabulated enthalpies (of metal halides, carbonyls and RuO₄), all four methods put the way from the gaseous precursor to the film too far uphill, by a mean 1.6 to 1.9 eV a molecule (47% to 57% of the mean size). Their spread doesn't show this error, and how it's shared among the steps is unknown.", "A random 75 early fragments were searched again, about three times as hard and from another seed. In rev-vdW-DF2 that found a state over 0.1 eV lower (3% of a mean formation energy) in 6 of them, by at most 0.8 eV. The larger ones among them had had about 50 to 65 starts on PET-MAD, where later ones have 112."], "first_starts_that_became_something_else_on_PET-MAD": {"Ir(CHCHCHCH)(Cp)* + H*": 12, "Ir(CH2CCHCH)(Cp)* + H*": 11, "Ir(cyclo[CCHCHCHCH])(CH2CHCHCH)* + H*": 10, "Ir(CH2CHCHC)(Cp)* + H*": 5, "others": 5}, "formation_energy_eV": {"reaction": "Ir(solid) + 9 CH4(g) → Ir(CH2CHCHCH)(Cp)* + 13 H2(g)", "rev-vdW-DF2": 6.63, "r²SCAN+rVV10": 7.28, "optB88-vdW": 6.87, "RPBE": 10.22, "range": "3.59 eV, 46% of their mean size (0.65 eV without RPBE)", "signs": "agree"}, "in_rev-vdW-DF2": {"bonded": "Ir to 4 Ir; C to 1 Ir (×8)", "bonds_to_the_slab_Å": {"Ir1–Ir(s)": [2.55, 2.57, 2.62, 2.76], "C2–Ir(s)": [2.13], "C4–Ir(s)": [2.23], "C8–Ir(s)": [2.22], "C10–Ir(s)": [2.12], "C12–Ir(s)": [2.06], "C14–Ir(s)": [2.23], "C16–Ir(s)": [2.16], "C18–Ir(s)": [2.15]}, "own_bonds_Å": {"C2–C4": 1.5, "Ir1–C6": 2.04, "C4–C6": 1.5, "C6–C8": 1.5, "C2–C10": 1.5, "C8–C10": 1.5, "Ir1–C12": 2.09, "C12–C14": 1.48, "C14–C16": 1.49, "C16–C18": 1.49}, "bader_charge_e": -0.4, "bader_charges_e": {"Ir1": 0.24, "C2": -0.1, "C4": -0.09, "C6": -0.14, "C8": -0.09, "C10": -0.1, "C12": -0.26, "C14": -0.09, "C16": -0.08, "C18": -0.13}, "work_function_eV": {"clean": 5.81, "with_it": 4.81}, "d_band_centre_of_the_bonded_atoms_when_clean_eV": -2.03, "largest_move_of_a_slab_atom_Å": 0.23, "wavenumbers_cm-1": "106 124 140 150 154 175 197 223 298 360 386 393 434 465 486 512 534 569 615 615 726 730 742 763 809 823 850 861 868 889 899 900 914 940 943 973 983 1011 1012 1055 1095 1135 1159 1182 1207 1241 1263 1274 1279 1360 2512 2840 2952 2969 2985 2987 2990 2998 3045 3050", "poses_and_their_eV_above_it_on_the_structures_mesh": [["Ir to 4 Ir; C to 1 Ir (×8)", 0.0], ["Ir to 4 Ir; C to 1 Ir (×4)", 0.15], ["Ir to 4 Ir; C to 1 Ir (×4); C to 2 Ir", 0.27], ["Ir to 4 Ir; C to 1 Ir (×4); C to 2 Ir", 0.44], ["Ir to 4 Ir; C to 1 Ir (×6)", 0.54]], "structure_Å": "Ir1 0.00 0.00 1.78; C2 4.01 0.63 2.02; H3 4.79 1.13 2.61; C4 2.60 1.06 2.23; H5 2.44 2.01 2.74; C6 1.83 -0.14 2.69; H7 1.50 -0.18 3.75; C8 2.61 -1.32 2.20; H9 2.44 -2.29 2.68; C10 4.02 -0.88 2.01; H11 4.80 -1.38 2.61; C12 -1.76 1.10 1.96; H13 -1.62 2.01 2.57; C14 -3.13 0.53 2.04; H15 -3.82 1.04 2.73; C16 -3.26 -0.96 2.03; H17 -4.10 -1.33 2.64; C18 -1.99 -1.73 2.12; H19 -1.27 -1.30 2.89; H20 -2.12 -2.79 2.37; Ir(s) -1.18 -1.58 0.14; Ir(s) -1.19 1.40 0.00; Ir(s) 1.68 -1.51 0.19; Ir(s) 1.65 1.30 0.22; Ir(s) 4.34 1.26 0.01; Ir(s) 4.35 -1.45 0.00; Ir(s) -3.84 1.25 0.06; Ir(s) -3.85 -1.45 0.02"}, "notes_on_the_results": {"doubts": ["It has a ring that lies on the slab, and holds its Ir by only one carbon, so it's well on the way to splitting."]}, "run_times": ["a search for a fragment's poses with the learned potential PET-MAD (145 atoms): 1,558 s on 16 vCPUs (AMD EPYC).", "relaxations with a learned potential, and not DFT (145 atoms): 24 s on one shared H100.", "rev-vdW-DF2 relaxation of a slab, 6 runs (125 to 145 atoms): 186 to 1,224 s each on 16 vCPUs (AMD EPYC, AMD EPYC 9755, Intel Xeon).", "a run of the DFT code that needed more memory, 2 runs (125 to 145 atoms): 450 to 664 s each on 16 vCPUs (AMD EPYC 9755, Intel Xeon).", "rev-vdW-DF2 single point on a slab, with a search for lower electronic states, 2 runs (125 to 145 atoms): 863 to 1,217 s each on 32 vCPUs (AMD EPYC 9755, Intel Xeon).", "r²SCAN+rVV10 single point on a slab, with a search for lower electronic states, 2 runs (125 to 145 atoms): 405 to 1,117 s each on 16 vCPUs (AMD EPYC, AMD EPYC 9755).", "optB88-vdW single point on a slab, with a search for lower electronic states, 2 runs (125 to 145 atoms): 155 to 404 s each on 16 vCPUs (AMD EPYC, AMD EPYC 9755).", "RPBE single point on a slab, with a search for lower electronic states, 2 runs (125 to 145 atoms): 231 to 383 s each on 16 vCPUs (AMD EPYC 9755, Intel Xeon).", "rev-vdW-DF2 single point on a slab, with a search for lower electronic states (125 atoms): 291 s on 16 vCPUs (Intel Xeon).", "rev-vdW-DF2 force constants of an adsorbate by finite differences in the DFT code, 4 runs (145 atoms): 3,114 to 3,694 s each on 16 vCPUs (AMD EPYC 9755)."]}